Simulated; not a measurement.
{"formula": "Sb2S3", "space_group": "Pnma", "property": "band gap under pressure", "method": {"name": "r²SCAN+rVV10, from cells of slightly less and more volume with the shape and atoms relaxed, at 0 K", "program": "our DFT code", "known_error": "In our tests of r²SCAN on nine mostly stiff crystals without moments, the gap's dE/d ln V was on average 1.0 eV from the measured one and its dE/dP 7 meV per GPa, though a soft crystal's error per GPa can be many times that."}, "notes": ["Its molecules, chains or layers are only weakly bound to one another, so the modulus, and any slope per GPa, is rough.", "The slopes leave out spin–orbit coupling, which can change them.", "The remaining notes are on the crystal's structure and ground state.", "The gap in r²SCAN+rVV10 is typically 20 to 30% too narrow, by our tests."], "caution": "Some of these results are doubtful; see the notes after them.", "structure": {"cell": {"a": 11.479, "b": 3.842, "c": 11.214}, "sites": [["Sb", "4c", 0.0289, 0.25, 0.1732], ["Sb", "4c", 0.3526, 0.25, 0.965], ["S", "4c", 0.0496, 0.25, 0.6223], ["S", "4c", 0.2046, 0.25, 0.3091], ["S", "4c", 0.376, 0.25, 0.5608]], "relaxed_in": "r²SCAN+rVV10", "starting_structure": "a calculated one from the Materials Project"}, "values": {"gap_slope_with_pressure_meV_per_GPa": -48.7, "gap_slope_with_log_volume_eV": 1.23, "least_direct_gap_slope_with_log_volume_eV": null, "hydrostatic_bulk_modulus_GPa": 25.1}, "measured": ["The measured bulk modulus is 27.2 GPa, at 300 K, by x-ray diffraction under pressure, on a powder (Efthimiopoulos et al., Scientific Reports, 2016).", "Crystals usually soften as they warm, so a modulus that is measured at room temperature tends to lie below the true one at 0 K.", "Measured: bulk modulus 27.2 GPa (300 K, synchrotron powder XRD).", "Measured: bulk modulus 26.9 GPa (pressure-volume equation of state).", "Measured: pressure slope of the gap -70 meV/GPa."], "ground_state": {"method": "r²SCAN+rVV10", "program": "our DFT code", "energy_above_hull_meV_per_atom": 0, "band_gap_eV": 1.47, "band_gap_with_spin_orbit_eV": 1.42, "magnetic_order": "none"}, "notes_on_the_results": {"notes": ["With 2% less and more volume (steps of 0.02 in ln V), and the shape and atoms relaxed, the pressure changes by +0.55 and −0.46 GPa, which is a bulk modulus of 25.1 GPa. Each 1% of volume changes a by 0.59%, b by 0.06% and c by 0.35%.", "The r²SCAN+rVV10 gap changes by −25 meV when squeezed and by +24 meV when stretched, so dE/d ln V is 1.23 eV and dE/dP is −48.7 meV per GPa.", "The least direct gap changes by −85 meV when squeezed and by +6 meV when stretched. Those make no single slope. The squeezed side alone gives a dE/d ln V of 4.24 eV and the stretched side 0.29, and neither counts as a result.", "The remaining notes are on the crystal's structure and ground state.", "The crystal's relaxation began in space group Pmn2_1 with 20 atoms in the primitive cell, and ended within 0.03 Å of the higher symmetry of space group Pnma.", "Only estimates put some other structures of this formula higher, so one may still be lower. They rest partly on a stored DFT result in ABINIT's r²SCAN, shifted by a fit to the scale of our DFT code's r²SCAN+rVV10, and partly on a structure that a learned potential relaxed, and DFT didn't."]}, "run_times": {"this_property": ["Our DFT code, r²SCAN+rVV10 relaxation in a fixed cell, 8 runs (20 atoms, 90 k-points): from 25 s (3 steps) to 2.0 min (8 steps) on 16 vCPUs, summing to 6.1 min.", "Our DFT code, r²SCAN+rVV10 single point with band energies, 3 runs (20 atoms, 20 k-points, bands at 25 k-points): 7 to 10 s each on 16 vCPUs (AMD EPYC), summing to 26 s.", "Together these used 1.7 vCPU-hours."]}}